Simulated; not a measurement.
{"formula": "SnCO3", "space_group": "Pnma", "property": "orbital make-up of the electronic states", "method": {"name": "r²SCAN, with Löwdin's projections of the states", "program": "our DFT code", "known_error": "In our tests on 61 crystals, our DFT code and VASP agreed within 0.05 eV on a centre and 1 point on a share nine times in ten, but another choice of orbitals often changes a share by 10 to 60% of itself, and typically moves a centre by 0.1 eV, or by 0.3 for an early metal's d and 0.7 for a metal's p."}, "notes": ["Our DFT code projects the states on free atoms' orbitals, made orthogonal by Löwdin's method, and our own script averages over energy, so counts and shares are approximate.", "A shell's centre is the mean energy of the middle 80% of its filled states, over all its element's atoms, and its marks are the means around their 10% and 90% points. Its count includes its share of the bonds, so a formally empty shell has one too.", "What a shell has below the lowest energy that is counted, as in the 2s bands of N, O and F, is left out, so its count can be short.", "Energies are from the valence-band top, and states are counted down to −12 eV, or −17 for Sn 5s. A shell may have gaps between its marks, so its centre is a mean and needn't be a level. Weight in a distant band can pull a mark far out, and the centre too.", "The shares of the highest filled and the lowest empty state are means over any states that are degenerate with them. Those within 0.3 eV can differ, since a flatter band nearby can outweigh that state.", "The rest of the states lies in shells that aren't named, such as most elements' outer s, or in no orbital, as between the atoms.", "These states are calculated without spin–orbit coupling, which would split Sn 5p.", "The remaining notes are on the crystal's structure and ground state.", "The gap in r²SCAN is typically 20 to 30% too narrow, by our tests."], "caution": "The crystal's structure or ground state is in some doubt; see the notes after the results.", "values": {"filled_shells": {"Sn 5s": {"electrons_per_atom": 1.8, "centre_eV": -3.87, "lower_mark_eV": -8.6, "upper_mark_eV": -0.4}, "Sn 5p": {"electrons_per_atom": 1.0, "centre_eV": -3.84, "lower_mark_eV": -8.5, "upper_mark_eV": -0.6}, "C 2p": {"electrons_per_atom": 1.4, "centre_eV": -6.85, "lower_mark_eV": -8.0, "upper_mark_eV": -5.1}, "O 2p": {"electrons_per_atom": 4.7, "centre_eV": -4.23, "lower_mark_eV": -8.2, "upper_mark_eV": -1.4}}, "shares_within_0.3_eV_of_the_valence_band_top_percent": {"O 2p": 52, "Sn 5s": 37, "Sn 5p": 9, "C 2p": 1, "the rest": 2}, "shares_within_0.3_eV_of_the_conduction_band_bottom_percent": {"Sn 5p": 78, "O 2p": 5, "C 2p": 3, "Sn 5s": 3, "the rest": 12}, "shares_of_the_highest_filled_state_percent": {"O 2p": 53, "Sn 5s": 38, "Sn 5p": 7, "C 2p": 1, "the rest": 2}, "shares_of_the_lowest_empty_state_percent": {"Sn 5p": 81, "C 2p": 2, "O 2p": 2, "Sn 5s": 2, "the rest": 13}}, "structure": {"cell": {"a": 5.628, "b": 5.173, "c": 9.712}, "sites": [["Sn", "4c", 0.1442, 0.25, 0.1176], ["C", "4c", 0.1858, 0.25, 0.8316], ["O", "4c", 0.2079, 0.25, 0.7049], ["O", "8d", 0.174, 0.0381, 0.9068]], "relaxed_in": "r²SCAN", "starting_structure": "a calculated one from the Alexandria database"}, "ground_state": {"method": "r²SCAN", "program": "our DFT code", "energy_above_hull_meV_per_atom": 194, "magnetic_order": "none"}, "notes_on_the_results": {"notes": ["The remaining notes are on the crystal's structure and ground state.", "The crystal's relaxation moved far from the starting structure.", "Another structure of this formula, one built by analogy with a form of PbCO₃, in space group Pnma too but with its atoms arranged differently, lies 37 meV per atom below the crystal."]}, "run_times": {"this_property": ["Our DFT code, r²SCAN single point with density of states (20 atoms, 75 k-points, 660-point k-mesh for the density of states): 27 s on 16 vCPUs (Intel Xeon)."]}}